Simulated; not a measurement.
{"formula": "LiInSiO4", "space_group": "Pnma", "property": "Seebeck coefficient against doping and temperature", "of": {"carriers": "electrons"}, "method": {"name": "Boltzmann equation at a constant relaxation time, on HSE06's bands with spin–orbit coupling, as our own script fitted them to its levels and r²SCAN's", "program": "The DFT code and BoltzTraP2 26.3.1", "known_error": "In our only tests with gaps over 1 eV in r²SCAN, on three oxides and TiCoSb, whose gaps reach 2.2 eV, it fell short of all 14 measured coefficients, typically by a third. Our checks add no k-points between the lines that a note describes, so a value can occasionally be off by several times what they show, above all where many bands cross near an edge, as in a supercell."}, "notes": ["Each mass is that of one parabolic band with as many electrons and the same conductivity or Seebeck coefficient.", "The values without an axis are for grains of all orientations side by side.", "While one sign of carrier conducts, the coefficient depends on how the relaxation time changes with energy, and not on its length. The second set of values has scattering in proportion to the density of states, which in doped crystals missed measurements by more, nearly always falling short, and sometimes had the wrong sign.", "The highest power factor is sought among the dopings of 10¹⁷ to 10²¹ per cm³ that give the coefficient the carriers' own sign, and leave the Fermi level within 0.5 eV of the gap.", "Doping only moves the Fermi level in the static crystal's bands, which is crude at 10²¹ per cm³. Phonon drag and polarons are left out, and whether the crystal can be so doped or so heated isn't calculated.", "The remaining notes are on the crystal's structure and ground state.", "The gap in r²SCAN is typically 20 to 30% too narrow, by our tests."], "values": {"net_doping_per_cm3": [1e+18, 1e+19, 1e+20, 1e+21], "seebeck_coefficient_microvolt_per_K": {"300 K": [-379, -191, -58, null], "600 K": [-471, -276, -108, null], "900 K": [-524, -328, -148, null]}, "seebeck_coefficient_with_scattering_by_density_of_states_microvolt_per_K": {"300 K": [-333, -150, -37, null], "600 K": [-422, -230, -74, null], "900 K": [-475, -280, -106, null]}, "seebeck_coefficient_by_axis_microvolt_per_K": {"a": {"300 K": [-379, null, -58, null], "600 K": [-470, -276, -108, null], "900 K": [-524, -328, -148, null]}, "b": {"300 K": [-379, -192, -59, null], "600 K": [-471, -277, -109, null], "900 K": [-525, -329, -149, null]}, "c": {"300 K": [null, -191, -58, null], "600 K": [-470, -275, -108, null], "900 K": [-523, -327, -147, null]}}, "conductivity_over_relaxation_time_1e18_per_ohm_m_s": {"300 K": [0.068, 0.67, 6.4, null], "600 K": [0.066, 0.65, 6.3, null], "900 K": [0.064, 0.64, 6.2, null]}, "conductivity_over_relaxation_time_by_axis_1e18_per_ohm_m_s": {"a": {"300 K": [0.075, null, 7.1, null], "600 K": [0.072, 0.72, 7.0, null], "900 K": [0.071, 0.7, 6.8, null]}, "b": {"300 K": [0.073, 0.73, 7.0, null], "600 K": [0.071, 0.71, 6.9, null], "900 K": [0.07, 0.7, 6.8, null]}, "c": {"300 K": [null, 0.54, 5.2, null], "600 K": [0.053, 0.53, 5.1, null], "900 K": [0.052, 0.51, 5.0, null]}}, "fermi_level_above_the_conduction_band_bottom_eV": {"300 K": [-0.05, 0.02, 0.18, null], "600 K": [-0.15, -0.02, 0.17, null], "900 K": [-0.28, -0.09, 0.15, null]}, "conductivity_mass_in_electron_masses": {"300 K": [0.42, 0.42, 0.44, null], "600 K": [0.43, 0.43, 0.45, null], "900 K": [0.44, 0.44, 0.46, null]}, "seebeck_mass_in_electron_masses": {"300 K": [0.41, 0.41, 0.43, null], "600 K": [0.42, 0.42, 0.43, null], "900 K": [0.42, 0.42, 0.43, null]}, "highest_power_factor_over_relaxation_time_1e10_W_per_m_K2_s": {"300 K": 2.7, "600 K": 7.6, "900 K": 14}, "doping_at_that_power_factor_per_cm3": {"300 K": 2e+19, "600 K": 7e+19, "900 K": 1e+20}, "seebeck_coefficient_at_that_power_factor_microvolt_per_K": {"300 K": -130, "600 K": -132, "900 K": -135}, "gap_of_these_bands_eV": 5.08}, "structure": {"cell": {"a": 10.493, "b": 6.073, "c": 4.846}, "sites": [["Li", "4a", 0, 0, 0], ["In", "4c", 0.2246, 0.25, 0.4768], ["Si", "4c", 0.4119, 0.25, 0.922], ["O", "4c", 0.0543, 0.25, 0.7079], ["O", "4c", 0.4031, 0.25, 0.2531], ["O", "8d", 0.1626, 0.5414, 0.2703]], "relaxed_in": "r²SCAN", "starting_structure": "a measured one from the Crystallography Open Database"}, "ground_state": {"method": "r²SCAN", "program": "dft", "energy_above_hull_meV_per_atom": 0, "magnetic_order": "none"}, "notes_on_the_results": {"notes": ["The bands are r²SCAN's, corrected by a fit to HSE06's own levels at 38 k-points. Near the edges the fit misses a point that is left out of it by about 5 meV, on average.", "The bands have a gap of 5.08 eV, against a gap of 4.00 eV in r²SCAN with spin–orbit coupling.", "Within 0.3 eV of their bottom, the conduction bands have minima at Γ (one valley).", "The sums count the calculated bands' states within 1.2 eV of the band edges, with BoltzTraP2's limit on the Fermi function's argument (fd._FD_XMAX) set to 60. For the second set, our script finds the mean squared velocity at each energy in bins of 0.005 meV, on up to eight randomly shifted k-meshes.", "BoltzTraP2 interpolated the bands from 337 k-points that symmetry leaves distinct, and misses further points near the edges by about 2 meV. The crystal's lattice planes lie up to 10.5 Å apart, so each k-point near a band edge was put on a line of 12 across the zone, at right angles to those planes. As a check, the sums were repeated with lines of half as many, and with a Fourier series that is smoother from one line to the next, each time with other random shifts. That changes the given tables of Seebeck coefficients and conductivities by 5% or less, with a coefficient's size taken as at least 86 μV/K and at most 500. Any that it changes by over 5%, or doesn't give, is null, as is an axis's coefficient wherever its conductivity is. So is any mass or power factor that rests on one, or itself changes by over 10%, or whose best doping isn't settled.", "A Seebeck coefficient is also null where the Fermi level would lie over 0.5 eV beyond the gap, which wasn't calculated."]}, "run_times": {"this_property": ["r²SCAN+SOC single point with band energies, 6 runs (28 atoms, 36 k-points): from 8 s (bands at 4 k-points) to 65 s (bands at 77 k-points) on 16 vCPUs, summing to 3.2 min.", "Gaussian-process model of a hybrid's correction to the bands, 3 runs: 1 to 2 s each on 4 vCPUs (AMD EPYC), summing to 5 s.", "HSE06+SOC single point with band energies, 4 runs (28 atoms, 18 k-points, light settings): from 1.9 min (bands at 9 k-points) to 3.4 min (bands at 6 k-points) on 32 vCPUs (Intel Xeon), summing to 11 min.", "r²SCAN+SOC single point with band energies, 3 runs (28 atoms, 36 k-points, bands at 65 k-points): 1.8 to 4.2 min each on 16 vCPUs (Intel Xeon), summing to 8.8 min.", "BoltzTraP2, band interpolation and Boltzmann transport, 3 runs (28 atoms, 18 bands): from 20 s (223 irreducible k-points) to 23 s (337 irreducible k-points) on 4 vCPUs (AMD EPYC), summing to 63 s.", "BoltzTraP2, band interpolation and search for valleys (28 atoms, 18 bands, 148 irreducible k-points): 3 s on 4 vCPUs (AMD EPYC).", "Together these used 9.1 vCPU-hours."]}}